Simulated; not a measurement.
{"formula": "Tl2ReCl5F", "space_group": "I4mm", "property": "magnetic ordering temperature, exchange couplings and magnons", "method": {"name": "r²SCAN+rVV10 fit to collinear orders' energies, with a classical Monte Carlo", "program": "The DFT code and UppASD 6.0.2", "known_error": "On insulators in our tests, it came within a quarter of the measured ordering temperature for 8 of 17, and was mostly too high."}, "notes": ["The couplings are from the energies of collinear orders, with the relaxed crystal held. 10 runs were made, in cells of up to 36 atoms. The k-meshes have 12 to 36 points.", "The Curie–Weiss temperature is much rougher than an ordering temperature, and can have the wrong sign where couplings compete.", "A coupling's neighbours are the number of such pairs that an atom of its first site has, on average.", "With the same couplings, quantum spins S would have mean-field and Curie–Weiss temperatures (S + 1)/S times as large as these classical ones.", "The values leave out spin–orbit coupling.", "The remaining notes are on the crystal's structure and ground state.", "Without a U, the gap in r²SCAN+rVV10 of a compound with moments on an open d shell can be several times too narrow.", "With spin–orbit coupling a gap in r²SCAN+rVV10 is usually too narrow, so it needn't be nearer the real one than the gap without.", "The magnetic orders were compared without spin–orbit coupling, which is strong on Re, and can change which is lowest.", "r²SCAN+rVV10 can choose the wrong magnetic order, or give one to a crystal that really has none."], "caution": "Some of these results are doubtful; see the notes after them.", "structure": {"cell": {"a": 6.859, "c": 9.48}, "sites": [["Tl", "4b", 0, 0.5, 0], ["Re", "2a", 0, 0, 0.2486], ["Cl", "2a", 0, 0, 0.4957], ["Cl", "8c", 0.243, 0.243, 0.2472], ["F", "2a", 0, 0, 0.0429]], "relaxed_in": "r²SCAN+rVV10", "starting_structure": "a calculated one from the Alexandria database"}, "values": {"neel_temperature_K": 13, "mean_field_temperature_K": 33, "curie_weiss_temperature_K": -78, "model_keeps_the_order": true, "magnon_bandwidth_meV": 9.6, "fastest_magnon_speed_km_per_s": 7.1, "mean_spins_with_what_they_induce_μB": {"Re": 3.0}, "chief_couplings": [{"pair": "Re–Re", "distance_Å": 6.78, "neighbours": 8, "spins": "half opposed", "J_meV": -1.44}, {"pair": "Re–Re", "distance_Å": 6.86, "neighbours": 4, "spins": "opposed", "J_meV": -2.16}]}, "ground_state": {"method": "r²SCAN+rVV10", "program": "dft", "energy_above_hull_meV_per_atom": 20, "magnetic_order": "antiferromagnetic"}, "notes_on_the_results": {"notes": ["They are fitted to E = −Σ J e·e over pairs of unit vectors, so a positive J favours parallel spins. There are 2 couplings, out to 6.9 Å, which take in those of longer bonds. The fit misses the energies by 0.07 meV per spin, where those energies span 14 meV per spin.", "All of one atom's couplings add up to: Re +8.63 meV. In such a sum each counts as positive where it favours this order. In the model, parallel spins lie 14 meV per spin above this order, with the structure held.", "In the model this order is stable against every small turn, so no spiral, canting or other order lies lower.", "In one direction its order has next to no stiffness, since its layers or chains are hardly coupled or since couplings cancel, and a lone layer or chain of such spins never quite orders. So the Monte Carlo's figure is only an estimate: the temperature at which the order spreads across the finite sample that was simulated, or across one of its layers. Whether and where the real crystal orders would depend on its anisotropy and on quantum fluctuations, which are left out. Couplings that oppose this order cancel 40% of those that favour it. The Monte Carlo's figure is sensitive to errors in that share.", "The magnons are from linear spin-wave theory without anisotropy. The long waves' speed in the slowest direction couldn't be settled."]}, "run_times": {"this_property": ["r²SCAN+rVV10 single point, 4 runs (18 atoms, spin-polarised): from 22 s (32 k-points) to 33 s (36 k-points) on 4 vCPUs (Intel Xeon), summing to 1.8 min.", "r²SCAN+rVV10 single point, 6 runs (spin-polarised): from 9 s (18 atoms, 24 k-points) to 38 s (36 atoms, 12 k-points) on 16 vCPUs, summing to 2.4 min.", "UppASD, classical Heisenberg Monte Carlo temperature scan with the model's ground state and spin waves (2 spins and 12 couplings per cell, supercells of some thousands of spins): 21 s on 16 vCPUs (AMD EPYC).", "Together these used 51 vCPU-minutes."]}}